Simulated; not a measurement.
{"material": "amorphous SiO₂/largely crystalline HfO₂ with an oxide layer of 75% Nb and 25% Ge", "family": "dipole layers between amorphous silica and largely crystalline hafnia", "design": {"dopant": "Ge", "codopant": "Nb", "share": 75}, "added_cations_1e14_per_cm2": {"Ge": 1.81, "Nb": 5.44}, "method": "Learned potentials made this structure. NEP89 quenched the two films, and PET-MAD relaxed them, and then, with every mass set to 25 u, melted the middle of the stack at 5000 K, held it at 3200 K for 4.5 ps, cooled it to 1400 K in 9 ps and then to 100 K, and relaxed it. r²SCAN at 500 eV (PAW, Γ point, dipole correction) then relaxed it for up to 12 steps, towards 0.12 eV/Å. Atoms tagged 0 stayed where the potentials put them, and those tagged 2 moved as one body. The undoped stacks' and crystalline oxides' values were calculated beforehand in the DFT code, with the same PAW files. A threshold shift is the vacuum step of a blank, which is the same stack with a layer of HfO₂, less this stack's.", "check_against_measurements": "This method missed its check: for six elements, differences between mean shifts were 0.32 V off, where 0.25 was allowed and predicting no change gives 0.44. That supports a large change's direction, and not its size. The other quantities are unchecked. No measured shift was compared for Ge. No measured shift was compared for Nb.", "limits": "There is no silicon channel, gate metal or fixed charge, and the layer was put at the interface by hand. The potentials have no explicit long-range electrostatics. PET-MAD's energies favour large dipoles more than r²SCAN's do, so it probably exaggerates differences between layers. The slab's free faces can set its gap. The melt's height is fixed by an assumed volume for each oxide, which the added thickness mostly repeats.", "note": "This is one small glass. Its step scatters from glass to glass by 0.6 to 1.2 V, depending on the layer, so only the mean of many is a prediction. A state's shares are as the DFT code divides it among the atoms, and another division would give other shares.", "zero_of_the_shifts": "The blank only adds HfO₂ to HfO₂, which should shift nothing, yet its vacuum step lies 0.26 ± 0.05 V from that of the stack with no layer, for an unknown cause. So the zero of these shifts is unsure by about that much, and those from the blank were mostly more negative than the measured ones. This layer's mean shift is negative from the blank and positive from the stack with no layer, so the calculation doesn't show which way it moves a threshold.", "threshold_shift_of_all_cells_V": {"mean": -0.16, "standard_error": 0.061, "cells": 126, "mean_from_the_stack_with_no_layer": 0.1}, "r2SCAN": {"vacuum_step_hafnia_less_silica_eV": -1.142, "slab_gap_eV": 3.144, "highest_filled_state_shares": {"Si": 0.0, "O": 0.95, "Hf": 0.04, "Nb": 0.01, "Ge": 0.01}, "lowest_empty_state_shares": {"Si": 0.01, "O": 0.32, "Hf": 0.02, "Nb": 0.64, "Ge": 0.01}, "threshold_shift_V": -1.163, "largest_force_left_eV_per_angstrom": 0.114, "dopants": {"Ge": {"effective_coordination_number": 3.96, "oxygen_bond_angstrom": 1.76, "share_of_its_oxygens_on_Si": 0.5, "share_of_its_oxygens_on_Hf": 0.25}, "Nb": {"effective_coordination_number": 5.05, "oxygen_bond_angstrom": 1.948, "share_of_its_oxygens_on_Si": 0.28, "share_of_its_oxygens_on_Hf": 0.56}}, "Si_O_Si_bridges": 42, "oxygens_on_one_Si": 13, "O_O_bonds": 0}, "structure_from_the_learned_potentials": {"cell_angstrom": [10.5, 10.5, 30.0], "elements": "Si O Si Si Si O O Si O O Si O O O O O Si O Si O O O O Si O Si Si O O O O Si O O O Si Si Si O O O Si Si Si Si O Si O O O O O O Si O O Si O O O O O O O O O Si O O Si O O Hf Hf O O O O Hf O Hf O O O O O O O Hf O O O O Hf Hf O O O Hf Hf O O Hf Hf O O O Hf O O O O O O O Hf Hf O Hf O O O O O O O O Hf O Hf O Hf Hf O O Hf O Hf O Hf O Hf Hf O O Nb Ge O O O Nb O O Nb O O O O O Nb Ge O O Nb O O O O O Nb O", "tags": "000101000001100001110101011000110100001110110110101011000011010011101011212221211122111211212222122122212211221122212211112211121211211221221111111111111111111111111111111", "positions_angstrom": [[4.517, 4.554, 6.366], [3.075, 4.313, 7.06], [4.161, 9.939, 6.383], [6.036, 7.995, 12.034], [8.043, 7.101, 6.449], [4.195, 0.575, 10.44], [4.951, 3.144, 5.71], [3.866, 0.668, 8.864], [1.1, 3.578, 8.726], [8.564, 9.489, 8.815], [5.426, 1.963, 6.727], [9.914, 3.735, 10.648], [1.311, 5.098, 15.594], [9.339, 2.092, 8.454], [1.422, 2.11, 6.619], [8.844, 5.83, 5.852], [1.598, 0.598, 7.2], [4.666, 8.688, 11.526], [2.965, 4.55, 15.488], [7.072, 8.385, 10.828], [9.036, 8.365, 6.511], [2.621, 3.021, 15.887], [6.899, 2.22, 7.292], [7.257, 9.112, 14.743], [2.257, 0.732, 8.678], [5.646, 5.194, 11.24], [8.489, 8.985, 10.329], [7.51, 6.721, 7.946], [4.508, 1.939, 8.081], [8.569, 0.456, 6.558], [10.179, 8.518, 12.94], [9.36, 10.014, 12.9], [5.689, 4.797, 7.473], [1.741, 8.03, 14.708], [2.621, 10.382, 6.164], [6.006, 6.187, 8.245], [9.541, 4.578, 6.568], [8.461, 1.982, 7.073], [4.276, 4.355, 11.482], [5.699, 5.866, 9.777], [1.687, 3.734, 12.016], [9.264, 9.726, 7.347], [4.919, 1.711, 13.731], [3.197, 3.87, 12.605], [1.624, 3.633, 7.173], [9.643, 4.102, 13.083], [0.23, 4.386, 11.897], [5.227, 0.574, 5.912], [9.594, 7.81, 10.531], [0.638, 4.596, 6.309], [3.175, 4.854, 13.882], [5.017, 7.252, 7.524], [8.862, 10.2, 11.375], [4.125, 10.168, 11.775], [9.304, 4.631, 8.202], [4.519, 5.859, 5.375], [5.155, 7.275, 5.898], [0.322, 10.137, 7.392], [6.476, 8.447, 13.497], [2.607, 9.95, 12.333], [6.736, 7.377, 5.514], [8.218, 10.227, 13.998], [4.384, 8.617, 5.477], [4.37, 9.854, 8.023], [0.458, 6.017, 11.847], [8.493, 6.537, 12.606], [9.843, 7.176, 11.999], [8.979, 3.137, 6.051], [0.115, 0.408, 13.38], [10.008, 3.449, 9.086], [3.582, 2.375, 13.094], [7.033, 4.382, 11.545], [3.67, 2.946, 23.105], [1.677, 6.287, 20.603], [8.913, 1.535, 22.619], [3.672, 1.573, 24.579], [1.923, 4.064, 22.802], [4.662, 7.086, 18.692], [0.171, 2.949, 23.1], [5.646, 9.59, 18.54], [5.394, 1.467, 20.495], [2.356, 2.231, 18.774], [5.418, 1.535, 22.619], [3.668, 6.833, 24.55], [9.468, 10.243, 19.789], [3.964, 0.106, 20.364], [7.222, 2.796, 20.908], [1.925, 9.32, 22.791], [5.04, 6.232, 20.545], [1.831, 7.35, 18.883], [7.17, 4.394, 24.623], [0.158, 7.954, 20.846], [3.667, 4.391, 24.625], [0.173, 8.203, 23.071], [5.418, 5.542, 24.189], [8.919, 4.06, 22.808], [3.892, 0.51, 17.387], [3.676, 9.629, 24.609], [8.923, 0.279, 24.196], [0.263, 8.832, 19.003], [5.418, 4.061, 22.813], [0.172, 4.394, 24.618], [7.173, 8.2, 23.075], [2.041, 1.526, 17.007], [0.17, 6.833, 24.543], [5.416, 6.788, 22.597], [4.963, 1.738, 15.37], [8.761, 6.449, 20.444], [5.428, 9.318, 22.794], [1.922, 6.793, 22.593], [6.53, 6.825, 16.911], [3.372, 5.287, 20.753], [7.168, 1.575, 24.58], [0.174, 9.631, 24.609], [0.172, 1.574, 24.57], [8.925, 1.502, 20.548], [3.674, 8.201, 23.072], [7.168, 6.834, 24.551], [7.201, 3.947, 19.122], [1.796, 10.053, 19.358], [0.337, 2.93, 17.305], [7.111, 0.305, 20.715], [8.914, 6.79, 22.593], [7.177, 9.63, 24.614], [5.921, 1.975, 18.6], [10.479, 5.351, 20.593], [0.26, 2.201, 20.915], [1.922, 5.542, 24.181], [7.02, 5.39, 20.668], [7.168, 2.947, 23.106], [3.749, 2.576, 21.035], [7.484, 9.396, 19.396], [8.92, 5.541, 24.184], [3.734, 7.953, 20.895], [8.814, 7.887, 18.816], [5.425, 0.279, 24.198], [1.926, 1.537, 22.617], [8.605, 6.826, 16.974], [8.923, 9.318, 22.792], [1.926, 0.279, 24.195], [7.904, 0.07, 17.662], [2.176, 1.364, 20.461], [3.666, 8.986, 19.094], [7.234, 7.997, 20.884], [4.737, 4.38, 15.784], [5.742, 0.584, 17.09], [8.044, 4.858, 12.908], [5.664, 6.446, 12.248], [5.012, 0.293, 12.975], [6.202, 2.668, 13.513], [1.576, 9.778, 13.883], [2.257, 0.284, 15.146], [9.332, 5.344, 16.013], [1.865, 7.361, 16.479], [9.356, 2.664, 15.416], [3.282, 5.924, 16.553], [7.218, 1.847, 16.245], [5.273, 4.708, 18.991], [2.942, 8.643, 17.062], [5.208, 5.675, 17.346], [10.422, 4.017, 15.98], [8.513, 5.412, 18.647], [8.255, 8.131, 15.511], [6.396, 3.355, 15.382], [6.159, 9.808, 15.708], [7.253, 4.768, 14.434], [8.692, 2.455, 18.708], [6.766, 4.266, 17.091], [0.109, 7.776, 17.072], [9.158, 1.549, 17.05], [0.152, 0.396, 17.105]]}, "structure_after_r2SCAN": {"cell_angstrom": [10.5, 10.5, 30.0], "elements": "Si O Si Si Si O O Si O O Si O O O O O Si O Si O O O O Si O Si Si O O O O Si O O O Si Si Si O O O Si Si Si Si O Si O O O O O O Si O O Si O O O O O O O O O Si O O Si O O Hf Hf O O O O Hf O Hf O O O O O O O Hf O O O O Hf Hf O O O Hf Hf O O Hf Hf O O O Hf O O O O O O O Hf Hf O Hf O O O O O O O O Hf O Hf O Hf Hf O O Hf O Hf O Hf O Hf Hf O O Nb Ge O O O Nb O O Nb O O O O O Nb Ge O O Nb O O O O O Nb O", "tags": "000101000001100001110101011000110100001110110110101011000011010011101011212221211122111211212222122122212211221122212211112211121211211221221111111111111111111111111111111", "positions_angstrom": [[4.517, 4.554, 6.366], [3.075, 4.313, 7.06], [4.161, 9.939, 6.383], [6.103, 8.049, 12.079], [8.043, 7.101, 6.449], [4.232, 0.604, 10.428], [4.951, 3.144, 5.71], [3.866, 0.668, 8.864], [1.1, 3.578, 8.726], [8.564, 9.489, 8.815], [5.426, 1.963, 6.727], [9.958, 3.769, 10.646], [1.411, 5.212, 15.595], [9.339, 2.092, 8.454], [1.422, 2.11, 6.619], [8.844, 5.83, 5.852], [1.598, 0.598, 7.2], [4.744, 8.765, 11.576], [3.064, 4.665, 15.493], [7.137, 8.424, 10.872], [9.036, 8.365, 6.511], [2.737, 3.142, 15.93], [6.899, 2.22, 7.292], [7.335, 9.214, 14.751], [2.257, 0.732, 8.678], [5.711, 5.249, 11.254], [8.539, 9.021, 10.34], [7.51, 6.721, 7.946], [4.508, 1.939, 8.081], [8.569, 0.456, 6.558], [10.241, 8.592, 12.926], [9.428, 10.087, 12.874], [5.689, 4.797, 7.473], [1.788, 8.157, 14.732], [2.621, 10.382, 6.164], [6.006, 6.187, 8.245], [9.541, 4.578, 6.568], [8.461, 1.982, 7.073], [4.35, 4.404, 11.498], [5.719, 5.899, 9.78], [1.757, 3.809, 11.999], [9.264, 9.726, 7.347], [4.992, 1.826, 13.733], [3.257, 3.942, 12.613], [1.624, 3.633, 7.173], [9.723, 4.178, 13.077], [0.294, 4.444, 11.875], [5.227, 0.574, 5.912], [9.659, 7.861, 10.525], [0.638, 4.596, 6.309], [3.252, 4.941, 13.878], [5.017, 7.252, 7.524], [8.934, 10.259, 11.345], [4.207, 10.249, 11.801], [9.304, 4.631, 8.202], [4.519, 5.859, 5.375], [5.155, 7.275, 5.898], [0.322, 10.137, 7.392], [6.534, 8.483, 13.551], [2.696, 10.055, 12.373], [6.736, 7.377, 5.514], [8.262, 10.314, 13.946], [4.384, 8.617, 5.477], [4.37, 9.854, 8.023], [0.519, 6.074, 11.817], [8.572, 6.614, 12.625], [9.916, 7.242, 11.998], [8.979, 3.137, 6.051], [0.168, 0.501, 13.354], [10.008, 3.449, 9.086], [3.622, 2.45, 13.126], [7.127, 4.474, 11.525], [3.775, 3.066, 23.114], [1.809, 6.446, 20.601], [9.019, 1.655, 22.628], [3.778, 1.694, 24.588], [2.028, 4.184, 22.812], [4.782, 7.218, 18.69], [0.277, 3.069, 23.109], [5.756, 9.702, 18.539], [5.493, 1.596, 20.507], [2.439, 2.398, 18.797], [5.524, 1.655, 22.628], [3.773, 6.953, 24.559], [9.561, 10.372, 19.802], [4.063, 0.239, 20.351], [7.318, 2.922, 20.914], [2.03, 9.44, 22.8], [5.162, 6.368, 20.547], [1.946, 7.51, 18.869], [7.276, 4.514, 24.632], [0.281, 8.104, 20.854], [3.772, 4.511, 24.634], [0.279, 8.324, 23.08], [5.524, 5.662, 24.198], [9.024, 4.181, 22.817], [3.982, 0.628, 17.413], [3.782, 9.75, 24.618], [9.029, 0.399, 24.206], [0.358, 8.977, 19.009], [5.524, 4.182, 22.822], [0.278, 4.514, 24.627], [7.279, 8.32, 23.084], [2.137, 1.654, 17.048], [0.275, 6.954, 24.552], [5.521, 6.909, 22.606], [5.074, 1.843, 15.372], [8.877, 6.576, 20.45], [5.533, 9.438, 22.803], [2.028, 6.913, 22.602], [6.625, 6.936, 16.855], [3.493, 5.433, 20.766], [7.273, 1.696, 24.589], [0.28, 9.751, 24.618], [0.278, 1.695, 24.579], [9.025, 1.629, 20.559], [3.78, 8.321, 23.082], [7.273, 6.954, 24.56], [7.308, 4.082, 19.13], [1.894, 10.206, 19.333], [0.419, 3.062, 17.294], [7.208, 0.43, 20.723], [9.02, 6.91, 22.603], [7.282, 9.751, 24.623], [6.007, 2.098, 18.602], [10.609, 5.51, 20.592], [0.356, 2.32, 20.931], [2.027, 5.662, 24.191], [7.15, 5.507, 20.688], [7.273, 3.068, 23.115], [3.854, 2.699, 21.042], [7.584, 9.523, 19.419], [9.026, 5.662, 24.193], [3.83, 8.084, 20.888], [8.91, 8.019, 18.823], [5.531, 0.4, 24.207], [2.032, 1.657, 22.626], [8.714, 6.964, 16.978], [9.028, 9.439, 22.801], [2.031, 0.4, 24.204], [7.985, 0.206, 17.687], [2.277, 1.501, 20.467], [3.767, 9.117, 19.078], [7.328, 8.113, 20.89], [4.84, 4.498, 15.777], [5.847, 0.703, 17.113], [8.127, 4.933, 12.902], [5.727, 6.498, 12.262], [5.125, 0.42, 12.955], [6.235, 2.83, 13.501], [1.636, 9.897, 13.902], [2.301, 0.415, 15.16], [9.435, 5.48, 16.017], [1.961, 7.481, 16.498], [9.447, 2.791, 15.405], [3.388, 6.046, 16.544], [7.324, 1.966, 16.257], [5.39, 4.853, 19.004], [3.077, 8.75, 17.031], [5.314, 5.804, 17.341], [10.513, 4.147, 15.964], [8.617, 5.547, 18.649], [8.375, 8.286, 15.531], [6.488, 3.463, 15.388], [6.249, 9.927, 15.714], [7.371, 4.857, 14.446], [8.8, 2.591, 18.72], [6.846, 4.384, 17.097], [0.206, 7.906, 17.088], [9.251, 1.686, 17.062], [0.233, 0.522, 17.144]]}, "run_times": ["melt and quench of 2 cells with the learned potential PET-MAD, 64 runs (171 atoms): 3,231 to 6,951 s each on 4 vCPUs (AMD EPYC).", "r²SCAN relaxation, 127 runs (171 atoms): 97 to 907 s each on 16 vCPUs (AMD EPYC, Intel Xeon).", "HSE06 single point, 4 runs (171 atoms): 388 to 1,281 s each on 16 vCPUs (AMD EPYC, Intel Xeon)."]}